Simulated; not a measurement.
{"formula": "Ni3Pd2Pt3", "space_group": "Pmmm", "property": "magnetocrystalline anisotropy and orbital moments", "method": {"name": "r²SCAN with spin–orbit coupling, in the projected form, by second variation, summed by tetrahedra", "program": "dft", "known_error": "On 20 ferromagnetic metals in our tests, given their measured structures and orders, it had the measured easy direction for 16 and the anisotropy constant within a factor of two for 10, but another order can reverse its sign. r²SCAN has no unique form for spins that can tilt. On 60 random magnets with small cells, in the DFT code but with smearing, older PAW data and coarser k-meshes, the spin–orbit part in its multicollinear form, which we trust less, differed from the projected form's by a median of 21%, and had the other sign for 6. In the projected form, second variation came within 10% of self-consistent runs for 56 of the 58 of those that had both."}, "notes": ["The anisotropy field is 2K/M, the magnetic hardness is √(K/μ₀M²), and the bound on the energy product is for a coercivity as large as that field.", "With so heavy an element, second variation can be a third off a self-consistent result.", "The anisotropy is for 0 K, and includes the dipolar energy. We haven't tested the orbital moments against measurements.", "An element's sites are numbered as they come in the structure.", "The remaining notes are on the crystal's structure and ground state.", "r²SCAN can give a metal moments that are too large, or that the real one lacks, and can choose the wrong order."], "values": {"anisotropy_constant_MJ_per_m3": 1.15, "anisotropy_energy_meV_per_magnetic_atom": 0.26, "easy_axis": "c", "hard_axis": "a", "direction_is_clear_of_the_k_point_error": true, "anisotropy_field_T": 6.3, "magnetic_hardness_parameter": 2.61, "bound_on_the_energy_product_kJ_per_m3": 42, "spin_magnetisation_T": 0.46, "orbital_moments_μB": {"spins along c": {"Ni1": 0.04, "Ni2": 0.046, "Pd": 0.015, "Pt1": 0.071, "Pt2": 0.144, "Pt3": 0.069}, "spins along b": {"Ni1": 0.071, "Ni2": 0.011, "Pd": 0.002, "Pt1": 0.132, "Pt2": 0.151, "Pt3": 0.095}}}, "structure": {"cell": {"a": 3.715, "b": 3.848, "c": 7.637}, "sites": [["Ni", "1a", 0, 0, 0], ["Ni", "2r", 0, 0.5, 0.2468], ["Pd", "2s", 0.5, 0, 0.2399], ["Pt", "1c", 0, 0, 0.5], ["Pt", "1f", 0.5, 0.5, 0], ["Pt", "1h", 0.5, 0.5, 0.5]], "relaxed_in": "r²SCAN", "starting_structure": "a calculated one from the Alexandria database"}, "ground_state": {"method": "r²SCAN", "program": "dft", "energy_above_hull_meV_per_atom": 59, "magnetic_order": "ferromagnetic"}, "notes_on_the_results": {"notes": ["Spin–orbit coupling is added to the collinear state by second variation. In r²SCAN the spin moments within atomic spheres are Ni1 1.06, Ni2 0.97, Pd 0.32, Pt1 0.28, Pt2 0.43, Pt3 0.25 μB. The magnetic atoms are taken to be those of Ni1 and Ni2.", "The easiest direction is c. Spins along b cost 0.261 meV per magnetic atom more, and along a, the hardest, 1.530. The barrier between the first two is K = 1.15 MJ/m³, to within about 0.37 from the k-points and how they are summed.", "In meV per magnetic atom, the energy along b less that along c is made of +0.43 from spin–orbit coupling in second variation with smearing, −0.17 from removing the smearing and +0.00 from the dipolar fields between the atoms (without a sample's shape). Half the change in each element's spin–orbit energy is Ni +0.25, Pd −0.06, Pt +0.55. That splits what two elements cause together equally between them, and would add up to the first part if second order were exact. Here the shares add up to +0.74, which is far from it, so they are at best a rough guide to which element causes the anisotropy.", "Orbital moments are means over a site's atoms, projected on orthogonalised (Löwdin) atomic orbitals, in second variation, and positive where parallel to the atom's spin.", "The dipolar part is summed over the spin density of the run without spin–orbit coupling. It leaves out each atom's field on itself, taking an atom to be all the points that lie nearest to it.", "In its projected form, r²SCAN sees the spin density only along the direction that is being tested, so a tilt of the spins away from that direction has no exchange field.", "By the DFT code's own check, the state without spin–orbit coupling may be unstable. No lower one was sought, and it could have another anisotropy.", "The finest k-mesh has 13,230 points. The directions' energies are summed on it by tetrahedra, which have no smearing but converge more slowly with the k-mesh. The density, the spin and orbital moments and the elements' shares have a Gaussian smearing of 0.1 eV. The PAW data and the cutoff, of 627 eV, are the defaults of the DFT code."]}, "run_times": {"this_property": ["r²SCAN single point (8 atoms, 490 k-points, spin-polarised): 55 s on 4 vCPUs (Intel Xeon).", "NumPy and SciPy, dipolar sum over the spin density: 5 s on 4 vCPUs (Intel Xeon).", "r²SCAN single point with force-theorem magnetic anisotropy, continued from the converged state, 2 runs (8 atoms, 490 k-points, spin-polarised): 8.8 min (3,920-point k-mesh for the non-self-consistent bands) and 19 min (13,230-point k-mesh for the non-self-consistent bands) on 4 vCPUs (Intel Xeon).", "Together these used 1.9 vCPU-hours."]}}